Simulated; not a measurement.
{"formula": "Ni5Cu5Zn2", "space_group": "C2/m", "property": "electric field gradients and quadrupole couplings", "method": {"name": "r²SCAN", "program": "our DFT code", "known_error": "In our tests on 74 crystals, 83 quadrupole couplings of various elements lay typically 10% from the measured ones, and within 25% four times in five, though small ones can be far off."}, "notes": ["The gradients are for atoms at rest. Vzz is the tensor's principal value of largest size. A coupling is the size of eQVzz/h, for the isotope's tabulated quadrupole moment Q (Stone, IAEA, INDC(NDS)-0833, 2021). A site's number counts its element's sites in the structure's order."], "caution": "Some of these results are doubtful; see the notes after them.", "values": {"sites": {"Ni1": {"Vzz_1e21_V_per_m2": -1.86, "asymmetry": 0.47, "isotope": "61Ni", "quadrupole_coupling_size_MHz": 7.3, "highest_NQR_line_MHz": 3.78}, "Ni2": {"Vzz_1e21_V_per_m2": -1.21, "asymmetry": 0.97, "isotope": "61Ni", "quadrupole_coupling_size_MHz": 4.73, "highest_NQR_line_MHz": 2.71}, "Ni3": {"Vzz_1e21_V_per_m2": null}, "Cu1": {"Vzz_1e21_V_per_m2": -0.54, "asymmetry": 0.67, "Vzz_axis": "along b", "isotope": "63Cu", "quadrupole_coupling_size_MHz": 2.86, "highest_NQR_line_MHz": 1.53}, "Cu2": {"Vzz_1e21_V_per_m2": 1.17, "asymmetry": 0.44, "Vzz_axis": "at 27° to its shortest bond (to Ni)", "isotope": "63Cu", "quadrupole_coupling_size_MHz": 6.23, "highest_NQR_line_MHz": 3.22}, "Cu3": {"Vzz_1e21_V_per_m2": -1.28, "asymmetry": 0.86, "Vzz_axis": "along b", "isotope": "63Cu", "quadrupole_coupling_size_MHz": 6.81, "highest_NQR_line_MHz": 3.8}, "Zn": {"Vzz_1e21_V_per_m2": 1.3, "asymmetry": 0.74, "isotope": "67Zn", "quadrupole_coupling_size_MHz": 3.82, "highest_NQR_line_MHz": 1.06}}}, "structure": {"cell": {"a": 10.663, "b": 3.551, "c": 7.958, "beta": 116.86}, "sites": [["Ni", "2a", 0, 0, 0], ["Ni", "4i", 0.0834, 0, 0.7472], ["Ni", "4i", 0.1669, 0, 0.4998], ["Cu", "2d", 0, 0.5, 0.5], ["Cu", "4i", 0.2514, 0, 0.2555], ["Cu", "4i", 0.4148, 0, 0.7432], ["Zn", "4i", 0.3391, 0, 0.0027]], "relaxed_in": "r²SCAN", "starting_structure": "a calculated one from the Alexandria database"}, "ground_state": {"method": "r²SCAN", "program": "our DFT code", "energy_above_hull_meV_per_atom": 55, "magnetic_order": "none"}, "notes_on_the_results": {"notes": ["In 10²¹ V/m², Vzz comes out as −0.25 (asymmetry 0.12) at Ni3. That isn't given as a value, since it changes much with the k-points.", "By Löwdin's projections, Cu1's d orbitals hold 9.76 electrons, and dxy + dx²−y² − (dxz + dyz)/2 − dz² is +0.01, with z along the axis of Vzz; Cu2's d orbitals hold 9.78 electrons, and dxy + dx²−y² − (dxz + dyz)/2 − dz² is 0.00, with z along the axis of Vzz; Cu3's d orbitals hold 9.77 electrons, and dxy + dx²−y² − (dxz + dyz)/2 − dz² is 0.00, with z along the axis of Vzz. These counts move charge from anions to cations, so they compare only between sites with like neighbours, and to about 0.03 electron. A positive imbalance makes Vzz more positive, but uneven p orbitals, which aren't counted, often outweigh it.", "The gradient at Ni1 and Ni2 is less sure than the known error says. In our repeats of gradients over 0.3 × 10²¹ V/m² that passed our other checks, our DFT code's and VASP's sizes differed by over a quarter at 17 of 48 sites of Ni and 12 of 44 of Ir, against 4% of all others.", "At Ni1, Ni2 and Zn, a coarser mesh of k-points may change the gradient by up to a quarter, or by 0.04 × 10²¹ V/m² where it is small.", "Where the asymmetry is near 1, Vzz's sign and axis say little."]}, "run_times": {"this_property": ["Our DFT code, r²SCAN single point with electric field gradients, 2 runs (12 atoms): 21 s (735 k-points) and 42 s (1,470 k-points) on 16 vCPUs (AMD EPYC).", "Our DFT code, r²SCAN single point (12 atoms, 735 k-points): 29 s on 16 vCPUs (AMD EPYC).", "Together these used 25 vCPU-minutes."]}}